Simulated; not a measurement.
{"title": "A matched pair for the selective deposition of Ru: Ru(EtCp)₂, with SiMe₂(C₂H₄CF₃)(NMe₂) as the inhibitor, on Ru(0001) and on SiOCH", "precursor": "Ru(EtCp)₂ [bis(ethylcyclopentadienyl)ruthenium]", "inhibitor": "SiMe₂(C₂H₄CF₃)(NMe₂) [(dimethylamino)dimethyl(3,3,3-trifluoropropyl)silane]", "series": ["Selective deposition: Ru(EtCp)₂ [bis(ethylcyclopentadienyl)ruthenium], after each inhibitor, on two surfaces. The first is bare Ru(0001), and the second is methylated amorphous SiO₂ (a model of SiOCH), with 2.8 Si–CH₃ and 1.4 OH per nm²"], "method": "Plane-wave PAW DFT, on periodic slabs. Learned potentials quenched any glass and proposed the poses and paths, and r²SCAN+rVV10 refined the lowest, so it gives the structures, bond lengths and charges. The other functionals' energies are single points on those structures, with hybrids only where the slab has a gap. A lower pose or path may exist, and only a few sorts of first reaction were searched. On a layer those were up to three sorts at what is left of the surface, and one attack on the inhibitor.", "known_errors": "Such calculations failed our test of whether they predict a measured selectivity. A kinetic rule, which we fixed beforehand, turned their energies into a call of growth on one surface, on the other, or with no selectivity. It was right for 22 of 50 published cases (44%), where always saying “no selectivity” is right for 25. Of the 25 selective cases it got 6 and had 3 backwards, and it called 9 of the other 25 selective. Where all the functionals agreed it was right for 19 of 38. On 24 further cases it got 11, as does that same guess. This tests the slabs, the energies and that rule together, and says nothing of any one energy's accuracy. The simpler comparisons of rates that are given here weren't tested themselves, and neither they nor the methods' agreement should be read as a forecast of whether or where a film grows. Each surface is one small, ideal patch, which is taken to stay as it is. A rate is that of the most reactive site that was found, however scarce, so a face with few such sites can seem as reactive as one with many. Steps, grain boundaries, dirt, later reactions, the precursor's decomposition in the gas and the growth of nuclei are left out, so a ratio of first steps' rates isn't a film's selectivity. This method's transition states missed our check against measurements: r²SCAN+rVV10 put 18 of 19, mostly of small molecules on silicon and metals, lower against the gas than experiments do, and was off by 0.38 eV on average (76% of their mean size, or 3.7 decades in a rate at 250 °C), and rev-vdW-DF2 by 0.30 eV (59%). A second check judged r²SCAN+rVV10's mean errors by pass marks that we fixed beforehand. Its measurements are mostly of small molecules, and its desorptions mostly of weakly bound ones, near 200 K. The 55 free-energy barriers to desorption from metals were 22% off, mostly too high, which passes, but is no better than guessing one value for all (rev-vdW-DF2 was 30% off, mostly too low, and misses). Without Au and Ag r²SCAN+rVV10's error is 32%, which would miss. The 31 on bare oxides and graphite were 18% off, which passes (rev-vdW-DF2 was 29% off, and misses). The 20 prefactors of desorption were 1.5 decades off, mostly too high, which only just passes, but is no better than guessing one value for all. The 16 free-energy barriers to a first reaction on metals were 26% off, mostly too low, which misses (rev-vdW-DF2 was 26% off, mostly too low, and misses). The 14 free-energy barriers to a layer's decomposition on metals were 51% off, mostly too high, which misses, and is no better than guessing one value for all (rev-vdW-DF2 was 50% off, and misses). The worst was four times too high, in a perfect layer that left its fragments no free site, and 3 more layers gave no value. The 10 chances that a precursor reacts at a collision were 4.2 decades off, too high in 8, which misses, and is no better than guessing one value for all (rev-vdW-DF2 was 4.0 decades off, too high in 8, and misses). About half of those references are our estimates from the dose that saturates a face, whereas the calculation is for its best site. The 12 chances that H₂ or CH₄ reacts at a collision with a metal were 1.6 decades off, too high in 12, which passes (rev-vdW-DF2 was 1.0 decades off, too high in 10, and passes). The 43 full layers' densities were 27% off, which misses. On metals the outcome was right for 42 of 43 molecules that react on heating, and 18 of 27 that leave whole, which misses. Another 5 of its slowest cases hadn't ended. No rate was checked for a precursor of Mo, Ru or Hf, on a native oxide, or for any precursor on a layer. The SiOCH slab may not be in its lowest form. ", "definitions": "Energies are electronic ones, in eV, with no zero-point term. A binding energy, a top and a reaction energy count from the surface and the molecule apart, and are negative where they lie lower. A reaction's top is its highest saddle, or what stands in for one, and its products may lie higher still. Its barrier is that top above the whole molecule's bound state, as it's given. No barrier was searched between that state and the gas or a path's start, so the desorption barrier is taken as the binding's size. A reaction's values are those of the site where its path was followed, and its product may lie lower at another. A table of the fastest reaction's rates takes each method's own fastest at each temperature. But on a layer each reaction's way in from the gas was followed too, and gives the top where it's the harder step. A layer's loss counts from the intact layer, with any co-reactant apart. It's that of one of the better-held molecules, so a weaker one may go sooner, and the last ones later. A method that has no value for it is given r²SCAN+rVV10's in the fates. Those and the uptakes are a freshly dosed layer's, before any co-reactant. A star marks what is bound to the surface, and ·H a molecule or ligand that has taken up a hydrogen.", "rates": {"about": "Rates are by transition-state theory, from each named method's energies on r²SCAN+rVV10's structures, with a value for each temperature. The spread is the range of the methods' logarithms. rev-vdW-DF2 and optB88-vdW are close kin, so their agreement shows little. Gases are ideal, with their translation, rigid rotation, symmetry number and spin. Calculated vibrations are r²SCAN+rVV10's harmonic ones, of the whole molecule and of the surface's light atoms that it engages. A small imaginary one counts as real, and any under 50 cm⁻¹ is raised to that. Estimated vibrations come from a rule of ours, which turns a gas's rigid motions into soft vibrations and is fitted to calculated ones, so their prefactors are only typical ones. On 919 calculated states, most of them outside that fit, it misses the free energy's thermal part by 12% on average (about 13-fold in a rate at 280 °C), and by far more with bulky ligands, so it's shifted to match a like calculated state where there is one. For a bulky precursor that is bonded or reacting on an insulator's layer, that shift instead comes from fits of ours to how tightly its structure is held, made on about 4,000 calculated states. With each face left out in turn, they miss those states' thermal part by 5% on average (about threefold in a rate at 250 °C). They're less sure in the most crowded states, and at a top that is no saddle. On a conductor's layer the same fits are used, and are less sure, since they were made on insulators. They're corrected there by half of their mean miss on the clean face, for that precursor or else for others. Every site is taken to cover 0.2 nm², to match the calculated one, to ignore its neighbours and to trap each molecule that strikes it while it's empty. Desorption follows from that by detailed balance. “At once” marks a constant over kT/h, about 10¹³ s⁻¹, where this theory fails and no spread is given. A reaction's rate is how fast an unreacted site is converted for good, if that were its only reaction. A product can fall back until its by-product leaves, or until a further step uses it up, which is assumed to take a second. Only the time that a site spends unreacted is counted, so a rate can exceed that step's. A layer's group that leaves as a molecule counts as lost only once it's in the gas. An H atom that splits off an arriving molecule on a metal is assumed not to return. The rate includes the wait for a molecule, so it can't exceed the collisions, and methods that all reach that limit may still differ on the barrier. Tunnelling, other conformers and a weakly bound molecule's free gliding are left out, so the spread isn't the whole error. These are single steps on an ideal face, and not rates of growth.", "celsius": [150, 250, 350], "pressures_Pa": {"precursor": 10, "inhibitor": 100}}, "surfaces": {"Ru(0001)": {"is": "bare Ru(0001)", "work_function_eV": {"r²SCAN+rVV10": 5.15}}, "SiOCH": {"is": "methylated amorphous SiO₂ (a model of SiOCH), with 2.8 Si–CH₃ and 1.4 OH per nm²", "note": "This is one patch of 1.5 nm² of one glass, whose sites differ from each other and from other patches'. It has strained small rings, and hollows about 5 Å deep. Its methyls are all on top, where a real low-k film also has them inside, and often pores.", "slab's_band_edges_from_the_vacuum_eV": {"r²SCAN+rVV10": {"highest_filled": -7.73, "lowest_empty": -1.43}, "HSE06-D3(BJ)": {"highest_filled": -8.57, "lowest_empty": -1.24}}}}, "precursor_on_the_clean_surfaces": {"Ru(0001)": {"cell": "1.01 nm², 64 atoms before the gas, 3×3 k-points and 510 eV", "doubts": ["Some of these results are doubtful; see the notes after them."], "whole_molecule": {"held_by": "3 bonds between its Ru and the face's Ru and 5 bonds between its C and the face's Ru", "shortest_distances_Å": {"its Ru to the face's Ru": 2.56, "its C to the face's Ru": 2.14}, "its_most_stretched_bond": "Ru–C, by 114%", "bader_charge_of_the_bound_molecule_e": -0.38, "binding_energy_eV": {"r²SCAN+rVV10": -3.15, "rev-vdW-DF2": -2.7, "optB88-vdW": -2.62, "spread": "0.53 eV (17%)"}, "vibrations": "calculated", "desorption": {"log10_prefactor_per_second_at_250_C": 18.1, "log10_rate_constant_per_second": {"r²SCAN+rVV10": [-20.3, -13.0, -8.0], "rev-vdW-DF2": [-15.0, -8.6, -4.3], "optB88-vdW": [-14.0, -7.9, -3.7], "spread": [6.3, 5.1, 4.3]}}}, "fastest_reaction_by_r²SCAN+rVV10_at_250_C": {"equation": "Ru(EtCp)₂ → C₁₄H₁₇Ru* + H*, by C–H scission", "doubts": ["Its top is the highest structure on the lowest way through all that DFT's search calculated, and may be no true saddle.", "Some of these results are doubtful; see the notes after them."], "sort": "scission of one of its C–H bonds", "lengths_at_its_top_Å": {"C–H, parting": 1.44}, "bader_charge_of_the_gas's_atoms_at_its_end_e": -0.59, "barrier_eV": {"r²SCAN+rVV10": 0.21, "rev-vdW-DF2": 0.18, "optB88-vdW": 0.22, "spread": "0.04 eV (19%)"}, "vibrations": "calculated", "log10_prefactor_per_second_at_250_C": 13.0, "notes_on_the_results": {"doubts": ["An approximate top stands in for its transition state, so its rate is rough.", "On its path the molecule comes near its periodic image, so the values include that contact."]}}, "log10_rate_of_the_fastest_reaction_per_site_per_second": {"r²SCAN+rVV10": [4.2, 4.1, 4.1], "rev-vdW-DF2": [4.2, 4.1, 4.1], "optB88-vdW": [4.2, 4.1, 4.1], "spread": [0.0, 0.0, 0.0]}, "other_reactions": [{"equation": "Ru(EtCp)₂ → Ru(EtCp)* + EtCp*", "no_result": "DFT followed it, but its top, its product or its rate was unsound, so its values are left out. As calculated it wasn't clearly faster than those that are given, though it might be."}], "notes_on_the_results": {"doubts": ["The bound molecule comes within 2.3 Å of its periodic image, so its energy includes that contact.", "The bound molecule has a bond far longer than in the gas (Ru–C, by 114%), so it's only loosely called whole. Its binding, and the barriers that count from it, are those of a molecule that has already opened or partly come apart."]}}, "SiOCH": {"cell": "1.45 nm², 109 atoms before the gas, 1×1 k-points and 540 eV", "whole_molecule": {"held_by": "no bond or hydrogen bond, going by distances", "shortest_distances_Å": {"its C to the face's H": 2.1}, "bader_charge_of_the_bound_molecule_e": 0.03, "binding_energy_eV": {"r²SCAN+rVV10": -0.84, "rev-vdW-DF2": -0.77, "optB88-vdW": -1.1, "HSE06-D3(BJ)": -0.97, "ωB97M-V": -0.9, "spread": "0.33 eV (39%)"}, "vibrations": "calculated", "desorption": {"log10_prefactor_per_second_at_250_C": 17.3, "log10_rate_constant_per_second": {"r²SCAN+rVV10": [8.6, 10.3, 11.4], "rev-vdW-DF2": [9.3, 10.9, 11.9], "optB88-vdW": [5.5, 7.8, 9.3], "HSE06-D3(BJ)": [7.0, 9.0, 10.3], "ωB97M-V": [7.8, 9.6, 10.8], "spread": [3.8, 3.1, 2.6]}}}, "fastest_reaction_by_r²SCAN+rVV10_at_250_C": {"equation": "O–H* + Ru(EtCp)₂ → O–Ru(EtCp)* + EtCpH", "doubts": ["Some of these results are doubtful; see the notes after them."], "sort": "exchange of its EtCp with the face's O–H", "lengths_at_its_top_Å": {"O–H, parting": 1.24, "H–C, forming": 1.35, "Ru–O, forming": 2.17}, "barrier_eV": {"r²SCAN+rVV10": 2.02, "rev-vdW-DF2": 1.98, "optB88-vdW": 1.91, "HSE06-D3(BJ)": 2.21, "ωB97M-V": 2.35, "spread": "0.44 eV (22%)"}, "reaction_energy_with_the_by_product_in_the_gas_eV": {"r²SCAN+rVV10": 1.98, "rev-vdW-DF2": 1.89, "optB88-vdW": 1.57, "HSE06-D3(BJ)": 1.96, "ωB97M-V": 2.02, "spread": "0.45 eV (23%)"}, "desorption_barrier_of_the_by_product_eV": {"r²SCAN+rVV10": 1.73, "rev-vdW-DF2": 1.62, "optB88-vdW": 1.71, "HSE06-D3(BJ)": 1.57, "ωB97M-V": 1.57, "spread": "0.16 eV (9%)"}, "vibrations": "calculated", "log10_prefactor_per_second_at_250_C": 12.2, "notes_on_the_results": {"doubts": ["A stretch of its way has no located saddle, and a higher one may lie there."]}}, "log10_rate_of_the_fastest_reaction_per_site_per_second": {"r²SCAN+rVV10": [-18.6, -14.5, -11.5], "rev-vdW-DF2": [-17.8, -13.6, -10.9], "optB88-vdW": [-13.9, -10.6, -8.3], "HSE06-D3(BJ)": [-18.7, -14.3, -11.4], "ωB97M-V": [-19.5, -15.1, -12.5], "spread": [5.6, 4.5, 4.2]}}}, "inhibitor_on_the_clean_surfaces": {"Ru(0001)": {"cell": "1.01 nm², 64 atoms before the gas, 3×3 k-points and 570 eV", "whole_molecule": {"held_by": "1 bond between its N and the face's Ru", "shortest_distances_Å": {"its N to the face's Ru": 2.35}, "its_most_stretched_bond": "Si–N, by 5%", "bader_charge_of_the_bound_molecule_e": -0.02, "binding_energy_eV": {"r²SCAN+rVV10": -1.64, "rev-vdW-DF2": -1.23, "optB88-vdW": -1.36, "spread": "0.41 eV (25%)"}, "vibrations": "calculated", "desorption": {"log10_prefactor_per_second_at_250_C": 19.9, "log10_rate_constant_per_second": {"r²SCAN+rVV10": [0.7, 4.4, 6.8], "rev-vdW-DF2": [5.6, 8.4, 10.2], "optB88-vdW": [4.1, 7.1, 9.2], "spread": [4.9, 4.0, 3.4]}}}, "fastest_reaction_by_r²SCAN+rVV10_at_250_C": {"equation": "SiMe₂(C₂H₄CF₃)(NMe₂) → C₇H₁₅F₃NSi* + H*, by C–H scission", "doubts": ["Some of these results are doubtful; see the notes after them."], "sort": "scission of one of its C–H bonds", "lengths_at_its_top_Å": {"C–H, parting": 1.44}, "bader_charge_of_the_gas's_atoms_at_its_end_e": -0.66, "barrier_eV": {"r²SCAN+rVV10": 0.31, "rev-vdW-DF2": 0.34, "optB88-vdW": 0.46, "spread": "0.15 eV (48%)"}, "top_eV": {"r²SCAN+rVV10": -1.33, "rev-vdW-DF2": -0.89, "optB88-vdW": -0.89, "spread": "0.44 eV (33%)"}, "vibrations": "calculated", "log10_prefactor_per_second_at_250_C": 12.3, "notes_on_the_results": {"doubts": ["On its path the molecule comes near its periodic image, so the values include that contact.", "Its reaction energy is that of a lower form of the product, to which no way was calculated."]}}, "log10_rate_of_the_fastest_reaction_per_site_per_second": {"r²SCAN+rVV10": [5.3, 5.2, 5.2], "rev-vdW-DF2": [5.3, 5.2, 5.0], "optB88-vdW": [5.3, 5.2, 5.0], "spread": [0.0, 0.0, 0.2]}, "other_reactions": [{"equation": "SiMe₂(C₂H₄CF₃)(NMe₂) → SiMe₂(C₂H₄CF₃)* + NMe₂*", "doubts": ["Some of these results are doubtful; see the notes after them."], "notes_on_the_results": {"doubts": ["On its path the molecule comes near its periodic image, so the values include that contact.", "Its reaction energy is that of a lower form of the product, to which no way was calculated."]}}]}, "SiOCH": {"cell": "1.45 nm², 109 atoms before the gas, 1×1 k-points and 570 eV", "whole_molecule": {"held_by": "1 hydrogen bond between its N and the face's H", "shortest_distances_Å": {"its N to the face's H": 1.65}, "bader_charge_of_the_bound_molecule_e": 0.07, "binding_energy_eV": {"r²SCAN+rVV10": -0.93, "rev-vdW-DF2": -0.88, "optB88-vdW": -1.15, "HSE06-D3(BJ)": -0.96, "ωB97M-V": -0.91, "spread": "0.27 eV (29%)"}, "vibrations": "calculated", "desorption": {"log10_prefactor_per_second_at_250_C": 18.8, "log10_rate_constant_per_second": {"r²SCAN+rVV10": [8.9, 10.8, 12.1], "rev-vdW-DF2": [9.5, 11.3, 12.5], "optB88-vdW": [6.2, 8.7, 10.3], "HSE06-D3(BJ)": [8.6, 10.5, 11.9], "ωB97M-V": [9.1, 11.0, 12.2], "spread": [3.3, 2.6, 2.2]}}}, "fastest_reaction_by_r²SCAN+rVV10_at_250_C": {"equation": "O–H* + SiMe₂(C₂H₄CF₃)(NMe₂) → O–SiMe₂(C₂H₄CF₃)* + HNMe₂", "sort": "exchange of its NMe₂ with the face's O–H", "lengths_at_its_top_Å": {"O–H, parting": 1.6, "H–N, forming": 1.06, "Si–O, forming": 2.43}, "barrier_eV": {"r²SCAN+rVV10": 0.51, "rev-vdW-DF2": 0.5, "optB88-vdW": 0.44, "HSE06-D3(BJ)": 0.56, "ωB97M-V": 0.45, "spread": "0.12 eV (24%)"}, "top_eV": {"r²SCAN+rVV10": -0.42, "rev-vdW-DF2": -0.38, "optB88-vdW": -0.72, "HSE06-D3(BJ)": -0.39, "ωB97M-V": -0.46, "spread": "0.34 eV (81%)"}, "reaction_energy_with_the_by_product_in_the_gas_eV": {"r²SCAN+rVV10": -1.23, "rev-vdW-DF2": -1.11, "optB88-vdW": -1.38, "HSE06-D3(BJ)": -1.27, "ωB97M-V": -1.26, "spread": "0.27 eV (22%)"}, "desorption_barrier_of_the_by_product_eV": {"r²SCAN+rVV10": 0.36, "rev-vdW-DF2": 0.33, "optB88-vdW": 0.46, "HSE06-D3(BJ)": 0.37, "ωB97M-V": 0.37, "spread": "0.13 eV (36%)"}, "vibrations": "calculated", "log10_prefactor_per_second_at_250_C": 11.3}, "log10_rate_of_the_fastest_reaction_per_site_per_second": {"r²SCAN+rVV10": [1.1, 0.4, -0.1], "rev-vdW-DF2": [0.6, 0.0, -0.4], "optB88-vdW": [4.5, 3.2, 2.3], "HSE06-D3(BJ)": [0.7, 0.1, -0.3], "ωB97M-V": [1.5, 0.8, 0.2], "spread": [3.9, 3.2, 2.7]}}}, "inhibitor_layers": {"Ru(0001)": {"form": "a layer of SiC₇H₁₅NF₃ from SiMe₂(C₂H₄CF₃)(NMe₂), held by C–Ru and N–Ru bonds (SiMe₂(C₂H₄CF₃)(NMe₂) → SiC₇H₁₅NF₃* + ½ H₂)", "molecules_in_the_cell": 3, "molecules_per_nm2": 1.9, "height_Å": 6.2, "bonds_to_the_face": {"C–Ru": {"for_each_molecule": 2.7, "mean_Å": 2.29}, "N–Ru": {"for_each_molecule": 1.0, "mean_Å": 2.36}}, "share_of_the_face_hidden_from_above": 0.92, "widest_opening_from_above_Å": 1.3, "widest_opening_with_one_missing_Å": 5.2, "energy_of_adding_the_first_eV": {"r²SCAN+rVV10": -1.74, "rev-vdW-DF2": -1.38, "optB88-vdW": -1.37, "spread": "0.37 eV (21%)"}, "loss_by_heat": {"equation": "C₇H₁₅F₃NSi* → CH₂* + C₆H₁₃F₃NSi*", "doubts": ["Only the scission of one of each molecule's Si–C bonds was searched. Its other bonds may part far sooner.", "Some of these results are doubtful; see the notes after them."], "top_eV": {"rev-vdW-DF2": 0.18, "optB88-vdW": 0.23}, "vibrations": "calculated and estimated", "log10_rate_of_crossing_its_top_per_molecule_per_second": {"rev-vdW-DF2": [10.7, 11.3], "optB88-vdW": [10.1, 10.6, 10.9]}, "notes_on_the_results": {"doubts": ["By r²SCAN+rVV10 at 250 °C its product mostly falls back, so its rate of crossing is an upper limit on its decomposing by this path.", "In C₇H₁₅F₃NSi* → CH₂* + C₆H₁₃F₃NSi* nothing was followed to the gas. Its products lie where the path ended, which may be far above their lowest places. So the molecule may decompose nearly as fast as it crosses that top."]}}}, "SiOCH": {"form": "a layer of SiC₅H₁₀F₃ from SiMe₂(C₂H₄CF₃)(NMe₂), held by Si–O bonds, in place of some of the face's H (SiMe₂(C₂H₄CF₃)(NMe₂) + H* → SiC₅H₁₀F₃* + C₂H₇N)", "doubts": ["Some of these results are doubtful; see the notes after them."], "molecules_in_the_cell": 1, "molecules_per_nm2": 0.7, "height_Å": 3.5, "bonds_to_the_face": {"Si–O": {"for_each_molecule": 1.0, "mean_Å": 1.64}}, "share_of_the_face_hidden_from_above": 0.3, "widest_opening_from_above_Å": 8.3, "face's_protons_left_in_the_cell": {"O–H": 1}, "energy_of_adding_the_first_eV": {"r²SCAN+rVV10": -1.22, "rev-vdW-DF2": -1.11, "optB88-vdW": -1.38, "HSE06-D3(BJ)": -1.27, "ωB97M-V": -1.26, "spread": "0.27 eV (22%)"}, "notes_on_the_results": {"doubts": ["The layer that we call full hides 30% of the face, not counting the face's own groups, and has an opening 8.3 Å wide. One more molecule can be added, and only our criterion on its energy stops the layer there."]}}}, "precursor_on_a_full_layer": {"SiOCH": {"cell": "1.45 nm², with 127 atoms in the slab and its layer, 1×1 k-points and a cutoff of 570 eV", "whole_molecule": {"held_by": "no bond or hydrogen bond, going by distances", "shortest_distances_Å": {"its H to the face's H": 2.17}, "height_of_its_Ru_above_the_undisturbed_layer's_highest_heavy_atom_Å": 0.3, "bader_charge_of_the_bound_molecule_e": 0.01, "binding_energy_eV": {"r²SCAN+rVV10": -0.71, "rev-vdW-DF2": -0.67, "optB88-vdW": -1.0, "HSE06-D3(BJ)": -0.8, "ωB97M-V": -0.82, "spread": "0.33 eV (46%)"}, "vibrations": "estimated", "desorption": {"log10_prefactor_per_second_at_250_C": 18.2, "log10_rate_constant_per_second": {"r²SCAN+rVV10": [11.1, 12.5, "at once"], "rev-vdW-DF2": [11.6, 12.9, "at once"], "optB88-vdW": [7.6, 9.7, 11.0], "HSE06-D3(BJ)": [10.1, 11.7, 12.7], "ωB97M-V": [9.8, 11.4, 12.5], "spread": [4.0, 3.2, null]}}}, "fastest_reaction_by_r²SCAN+rVV10_at_250_C": {"equation": "O–H* + Ru(EtCp)₂ → O–Ru(EtCp)* + EtCpH", "doubts": ["Some of these results are doubtful; see the notes after them."], "sort": "exchange of its EtCp with the face's O–H", "lengths_at_its_top_Å": {"O–H, parting": 1.23, "H–C, forming": 1.38, "Ru–O, forming": 2.14}, "barrier_eV": {"r²SCAN+rVV10": 2.58, "rev-vdW-DF2": 2.58, "optB88-vdW": 2.49, "HSE06-D3(BJ)": 2.79, "ωB97M-V": 2.91, "spread": "0.42 eV (16%)"}, "reaction_energy_with_the_by_product_in_the_gas_eV": {"r²SCAN+rVV10": 2.49, "rev-vdW-DF2": 2.47, "optB88-vdW": 2.13, "HSE06-D3(BJ)": 2.48, "ωB97M-V": 2.49, "spread": "0.36 eV (14%)"}, "desorption_barrier_of_the_by_product_eV": {"r²SCAN+rVV10": 1.48, "rev-vdW-DF2": 1.46, "optB88-vdW": 1.55, "HSE06-D3(BJ)": 1.31, "ωB97M-V": 1.35, "spread": "0.24 eV (16%)"}, "vibrations": "estimated", "log10_prefactor_per_second_at_250_C": 12.4, "notes_on_the_results": {"doubts": ["Its saddle wasn't followed down to the reactants and the products.", "Other bonds changed too, or an inhibitor was pushed up, and the energies include that."]}}, "log10_rate_of_the_fastest_reaction_per_site_per_second": {"r²SCAN+rVV10": [-25.2, -19.9, -16.8], "rev-vdW-DF2": [-25.0, -20.1, -17.1], "optB88-vdW": [-20.9, -16.4, -13.7], "HSE06-D3(BJ)": [-25.4, -20.8, -17.7], "ωB97M-V": [-26.4, -21.8, -18.6], "spread": [5.5, 5.4, 4.9]}}}, "precursor_on_a_layer_with_one_molecule_missing": {"Ru(0001)": {"note": "These take the layer as given, though r²SCAN+rVV10 doesn't show it to stay at 150 or 250 or 350 °C.", "cell": "1.57 nm², with 154 atoms in the slab and its layer, 2×2 k-points and a cutoff of 570 eV", "not_searched": ["No further reaction was searched, since in the learned potential the precursor reacts freely with the face itself."], "whole_molecule": {"held_by": "bonding of its Ru to the face's Ru and bonding of its C to the face's Ru", "shortest_distances_Å": {"its C to the face's Ru": 2.17, "its Ru to the face's Ru": 2.44}, "height_of_its_Ru_above_the_undisturbed_layer's_highest_heavy_atom_Å": -3.4, "bader_charge_of_the_bound_molecule_e": -0.55, "binding_energy_eV": {"r²SCAN+rVV10": -1.74, "rev-vdW-DF2": -1.37, "optB88-vdW": -1.58, "spread": "0.37 eV (21%)"}, "vibrations": "estimated", "desorption": {"log10_prefactor_per_second_at_250_C": 19.7, "log10_rate_constant_per_second": {"r²SCAN+rVV10": [-0.5, 3.4, 6.0], "rev-vdW-DF2": [3.9, 7.0, 9.0], "optB88-vdW": [1.4, 5.0, 7.3], "spread": [4.4, 3.6, 3.0]}}}, "fastest_reaction_by_r²SCAN+rVV10_at_250_C": {"equation": "Ru(EtCp)₂ → C₁₄H₁₇Ru* + H*, by C–H scission", "doubts": ["Some of these results are doubtful; see the notes after them."], "sort": "scission of one of its C–H bonds", "lengths_at_its_top_Å": {"C–H, parting": 1.53}, "barrier_eV": {"r²SCAN+rVV10": 0.62, "rev-vdW-DF2": 0.57, "optB88-vdW": 0.69, "spread": "0.12 eV (19%)"}, "top_eV": {"r²SCAN+rVV10": -1.12, "rev-vdW-DF2": -0.8, "optB88-vdW": -0.89, "spread": "0.32 eV (29%)"}, "vibrations": "estimated", "log10_prefactor_per_second_at_250_C": 12.7, "notes_on_the_results": {"doubts": ["By r²SCAN+rVV10 at 250 °C its H could return within a second, so its rate holds only if that H is carried off.", "Its saddle wasn't followed down to the reactants and the products."]}}, "log10_rate_of_the_fastest_reaction_per_site_per_second": {"r²SCAN+rVV10": [4.2, 4.1, 4.1], "rev-vdW-DF2": [4.2, 4.1, 3.9], "optB88-vdW": [4.2, 4.1, 4.0], "spread": [0.0, 0.0, 0.2]}}, "SiOCH": "The cell holds one molecule, so this is the clean surface."}, "comparison": {"about": "These are calculated steps on ideal slabs, and no forecast of whether or where a film grows, even where the methods agree. A rule that we built on such steps called 22 of 50 published cases of selective deposition rightly (44%), where always saying “no selectivity” gets 25. What follows comes from the same states as the rates above. The precursor's uptake is how often an empty site gains it for at least a second. Where the bound molecule stays that long, every collision is assumed to count, less any that a calculated saddle before that state turns back. Otherwise it's the collisions times the chance of its likeliest reaction that leaves its central atom there. It has a range where a product can fall back or carry that atom off, or where the whole molecule, if it ignored its neighbours, would fill most sites but leaves within a second, as the further step that uses that state up takes a second or no time. Where r²SCAN+rVV10 has a by-product leave within that second, its calculated exit is the further step, and gives no range. By our own criterion the inhibitor stays where a lone molecule takes the layer's form within 100 s at 100 Pa, and then can't return to the gas within a second. A form that loses an H to a metal, or an acidic one to a bare metallic nitride's N or a metal's adsorbed O (whose hop to the metal is assumed), stays instead unless it's over 0.2 eV uphill in free energy, with that H adsorbed or gone as H₂ at 0.1 Pa, and always where we lack the H's energy. The layer is then taken to be complete, unless heat removes one of its molecules, or takes one over the top of a scission on a metal (other than a β hydrogen's), within a second, which may only thin it, and the precursor then has no rate. Nor has it where a form that wouldn't last crosses such a top, or loses one of two fragments other than H, sooner than it returns to the gas. Otherwise, where no form stays the surface is taken to be clean, though a few molecules may still break there, and where only another form does, whose layer wasn't calculated, the precursor has no rate. A layer is full by our own cut-off on what a further molecule gains, and a missing molecule's site is as it was before the inhibitor came. Further bonds, cross-links and reactions of a molecule's leftover ligands are left out, and only a few sorts of loss were searched. A form that has given off a by-product is assumed not to return, though on a hydroxylated oxide it might, by taking a neighbouring OH's proton.", "the_inhibitor's_fate": {"Ru(0001)": {"note": "These leave out a possible way of decomposing, which wasn't searched.", "r²SCAN+rVV10": ["thins or decomposes", "thins or decomposes", "thins or decomposes"], "rev-vdW-DF2": ["thins or decomposes", "thins or decomposes", "thins or decomposes"], "optB88-vdW": ["thins or decomposes", "thins or decomposes", "thins or decomposes"]}, "SiOCH": {"note": "These leave out its decomposition, which has no calculated rate.", "r²SCAN+rVV10": ["stays", "stays", "stays"], "rev-vdW-DF2": ["stays", "stays", "stays"], "optB88-vdW": ["stays", "stays", "stays"], "HSE06-D3(BJ)": ["stays", "stays", "stays"], "ωB97M-V": ["stays", "stays", "stays"]}}, "log10_of_the_precursor's_uptake_on_Ru(0001)_over_that_on_SiOCH": {"without the inhibitor": {"r²SCAN+rVV10": ["18.8 to 22.8", 18.6, 15.6], "rev-vdW-DF2": ["19.1 to 22.0", 17.8, 15.0], "optB88-vdW": ["14.4 to 18.1", 14.7, 12.4], "spread": [4.7, 3.9, 3.2]}}, "at_250_C": {"without the inhibitor": "By r²SCAN+rVV10, on Ru(0001) the precursor binds by 3.2 eV and stays, and is assumed to be taken up at every collision, which is an upper limit, as any barrier on its way in is left out. On Ru(0001) its bound state already has a bond far longer than in the gas, and so is partly reacted. On SiOCH the precursor is taken up by reacting (O–H* + Ru(EtCp)₂ → O–Ru(EtCp)* + EtCpH), at under 10^-10 s⁻¹. On SiOCH part of that reaction's way has no calculated top, so the rate may be too high. Its calculated uptake is at least tenfold faster on Ru(0001) by all 3 methods."}}, "run_times": {"about": "Measured hours of all the calculations that this pair draws on, most of which other records share. A card is a GPU.", "programs": ["dft", "dft", "PET-MAD-S 1.6.0", "dft-python", "simple-dftd3 1.7"], "r²SCAN+rVV10": {"core_hours": 1977.68, "card_hours": 0.3}, "rev-vdW-DF2": {"core_hours": 182.56}, "optB88-vdW": {"core_hours": 220.69}, "HSE06-D3(BJ)": {"core_hours": 29.28, "card_hours": 0.04}, "ωB97M-V": {"core_hours": 103.51, "card_hours": 0.1}, "searches, and other runs": {"core_hours": 624.0, "card_hours": 0.17}}}